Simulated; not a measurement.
{"formula": "TiMoSn", "space_group": "I4/mmm", "property": "magnetic ground state among collinear orders", "method": {"name": "r²SCAN", "program": "dft", "known_error": "On metals with no moment on V to Ni or in an f shell in our tests, it told rightly whether a magnet has a net moment or is an antiferromagnet in 4 of 7, gave moments to 7 of 18 that have no magnetic order, and made weak magnets' moments several times too large. Its competing phases and elements may have used any of our builds. Put on one zero, their energies agreed within 0.13 meV per atom in nine of ten, but about one magnetic run in fifty ended in another state."}, "notes": ["The moments are spins alone, and a site's is that within a sphere whose radius is about 0.4 of its atom's shortest bond.", "The values with spin–orbit coupling rest on a further run, with no atom moved and the spins started along c. All the others leave it out."], "caution": "Some of these results are doubtful; see the notes after them.", "values": {"magnetic_order": "antiferromagnetic", "kind_of_order_is_decided_in_this_method": false, "net_moment_μB_per_formula_unit": 0.0, "site_moments_μB": {"Ti": [0.17, -0.17]}, "with_spin_orbit": {"sizes_of_spin_moments_μB": {"Ti": 0.17}}, "without_it_on_the_same_k_points": {"sizes_of_spin_moments_μB": {"Ti": 0.18}}, "list_of_orders": [{"order": "parallel spins", "energy_meV_per_magnetic_atom": -1.7}, {"order": "the ground state's order (spins opposed in all of the Ti–Ti pairs at 6.35 Å)", "energy_meV_per_magnetic_atom": -1.3}, {"order": "parallel spins (0.1 μB on Ti)", "energy_meV_per_magnetic_atom": -0.9}, {"order": "no moments", "energy_meV_per_magnetic_atom": 0}]}, "structure": {"cell": {"a": 3.241, "c": 21.764}, "sites": [["Ti", "4e", 0, 0, 0.1459], ["Mo", "4e", 0, 0, 0.2842], ["Sn", "4e", 0, 0, 0.4335]], "relaxed_in": "r²SCAN", "starting_structure": "a calculated one from the Alexandria database"}, "ground_state": {"method": "r²SCAN", "program": "dft", "energy_above_hull_meV_per_atom": 97}, "notes_on_the_results": {"notes": ["By their coarse meshes of k-points, the list's energies can be several meV off.", "The magnetic order is undecided, since the lowest states are too close to rank with confidence. The values are for one of them. Spins are parallel out to 5.08 Å, and opposed in all of the Ti–Ti pairs at 6.35 Å and in none at 6.48 Å. The spins form (001) layers 4.5 to 6.3 Å apart, two up and two down. DFT often gives a metal weak moments that the real one lacks, so this one's may not be real.", "This is the lowest state found from nine collinear starts. The list's distances and energies, per Ti, are from rougher runs with fewer k-points, on the structure relaxed from parallel spins. With the full k-points, and relaxed only where that promised a gain, this state lies 0.8 meV per Ti below the state without moments. Relaxing this order promised next to no gain, so its structure is the one to which the parallel start relaxed."]}}